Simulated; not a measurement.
{"formula": "Cr2AlC", "space_group": "P6_3/mmc", "property": "formation and cohesive energy", "units": {"formation energy": "eV per atom", "cohesive energy": "eV per atom"}, "notes": ["These energies are for 0 K, without zero-point motion, and without spin–orbit coupling unless their method names it.", "The starting structure is a calculated one from the Materials Project, with 8 atoms in the primitive cell.", "Each ground state has the lowest of a few collinear magnetic orders, which needn't be the real crystal's.", "A method without structure_from relaxed the crystal itself. Its time sums all of its runs on this crystal, with any search of magnetic orders. A method with structure_from starts from that ground state, whose runs its time leaves out, and so does one with relaxed_again_from, which then relaxes the crystal by its own method. Runs on elements and free atoms, which many crystals share, are mostly left out too. Machines differ, so like runs' times can differ severalfold. K-points are counted before symmetry."], "calculated": {"the local density approximation": [{"method": "LDA", "program": "our DFT code", "notes": ["Its PAW files were made for PBE, and in tests two programs' LDA formation energies typically differed by 0.01 eV per atom, and by 0.02 in oxides."], "values": {"formation energy": -0.242}, "magnetic_order": "none", "vCPU_hours": 0.42, "longest_run": "Our DFT code, LDA single point (16 atoms, 294 k-points, spin-polarised, light settings): 23 s on 4 vCPUs (Intel Xeon)"}], "GGAs": [{"method": "BLYP", "program": "our DFT code", "values": {"formation energy": -0.143}, "magnetic_order": "antiferromagnetic", "vCPU_hours": 0.97, "longest_run": "Our DFT code, BLYP single point (8 atoms, 432 k-points, spin-polarised, light settings): 60 s on 4 vCPUs (Intel Xeon)"}, {"method": "PBE", "program": "our DFT code", "values": {"formation energy": -0.185}, "magnetic_order": "antiferromagnetic", "vCPU_hours": 0.93, "longest_run": "Our DFT code, PBE single point (8 atoms, 432 k-points, spin-polarised, light settings): 46 s on 4 vCPUs (Intel Xeon)"}, {"method": "PBEsol", "program": "our DFT code", "values": {"formation energy": -0.229}, "magnetic_order": "none", "vCPU_hours": 1.1, "longest_run": "Our DFT code, PBEsol single point (16 atoms, 528 k-points, spin-polarised): 42 s on 16 vCPUs (Intel Xeon)"}, {"method": "revPBE", "program": "our DFT code", "values": {"formation energy": -0.165}, "magnetic_order": "antiferromagnetic", "vCPU_hours": 0.91, "longest_run": "Our DFT code, revPBE relaxation (8 atoms, 441 k-points, spin-polarised, 11 steps): 54 s on 4 vCPUs (Intel Xeon)"}, {"method": "RPBE", "program": "our DFT code", "values": {"formation energy": -0.158}, "magnetic_order": "antiferromagnetic", "vCPU_hours": 1.2, "longest_run": "Our DFT code, RPBE single point (8 atoms, 432 k-points, spin-polarised, light settings): 47 s on 16 vCPUs (AMD EPYC)"}], "GGAs with dispersion forces": [{"method": "BEEF-vdW", "program": "VASP 6.6.1", "values": {"formation energy": -0.153}, "magnetic_order": "antiferromagnetic"}, {"method": "optB86b-vdW", "program": "VASP 6.6.1", "values": {"formation energy": -0.21}, "magnetic_order": "antiferromagnetic, undecided"}, {"method": "optB88-vdW", "program": "VASP 6.6.1", "values": {"formation energy": -0.196}, "magnetic_order": "antiferromagnetic"}, {"method": "PBE+D3", "program": "our DFT code", "values": {"formation energy": -0.196}, "magnetic_order": "antiferromagnetic, undecided", "vCPU_hours": 1.0, "longest_run": "Our DFT code, PBE+D3 single point with band energies (16 atoms, 504 k-points, bands at 242 k-points, spin-polarised): 69 s on 16 vCPUs (Intel Xeon)"}, {"method": "rev-vdW-DF2", "program": "VASP 6.6.1", "values": {"formation energy": -0.209}, "magnetic_order": "antiferromagnetic, undecided"}, {"method": "revPBE+D3", "program": "our DFT code", "values": {"formation energy": -0.194}, "magnetic_order": "antiferromagnetic, undecided", "vCPU_hours": 1.1, "longest_run": "Our DFT code, revPBE+D3 single point with band energies (16 atoms, 528 k-points, bands at 242 k-points, spin-polarised): 69 s on 16 vCPUs (Intel Xeon)"}, {"method": "rVV10", "program": "VASP 6.6.1", "values": {"formation energy": -0.117}, "magnetic_order": "antiferromagnetic"}, {"method": "vdW-DF-cx", "program": "VASP 6.6.1", "values": {"formation energy": -0.224}, "magnetic_order": "antiferromagnetic, undecided"}, {"method": "vdW-DF2", "program": "VASP 6.6.1", "values": {"formation energy": -0.088}, "magnetic_order": "antiferromagnetic"}, {"method": "vdW-DF3-opt2", "program": "VASP 6.6.1", "values": {"formation energy": -0.212}, "magnetic_order": "antiferromagnetic, undecided"}], "meta-GGAs": [{"method": "LAK", "program": "VASP 6.6.1", "values": {"formation energy": 0.004}, "magnetic_order": "antiferromagnetic"}, {"method": "MS2", "program": "VASP 6.6.1", "notes": ["In our tests on magnetic metals, MS2's runs in VASP on one structure settled in states up to 0.17 eV per atom apart."], "values": {"formation energy": -0.076}, "magnetic_order": "antiferromagnetic"}, {"method": "OFR2", "program": "VASP 6.6.1", "notes": ["In our tests this functional took one or more elements, which it isn't run on, to energies that seem too low by over 0.1 eV per atom. A compound could do the same."], "values": {"formation energy": -0.225}, "magnetic_order": "antiferromagnetic"}, {"method": "revTPSS", "program": "VASP 6.6.1", "notes": ["In our tests this functional took one or more elements, which it isn't run on, to energies that seem too low by over 0.1 eV per atom. A compound could do the same."], "values": {"formation energy": -0.19}, "magnetic_order": "antiferromagnetic"}, {"method": "r²SCAN", "program": "our DFT code", "values": {"formation energy": -0.131, "cohesive energy": 4.68}, "magnetic_order": "antiferromagnetic", "vCPU_hours": 0.98, "longest_run": "Our DFT code, r²SCAN single point (8 atoms, 432 k-points, spin-polarised, light settings): 2.5 min on 4 vCPUs (Intel Xeon 6975P-C)"}, {"method": "r²SCAN", "program": "VASP 6.6.1", "values": {"formation energy": -0.132, "cohesive energy": 4.67}, "magnetic_order": "antiferromagnetic"}, {"method": "r²SCAN+D3", "program": "our DFT code", "values": {"formation energy": -0.142}, "magnetic_order": "antiferromagnetic", "vCPU_hours": 1.8, "longest_run": "Our DFT code, r²SCAN+D3 single point (8 atoms, 441 k-points, spin-polarised, light settings): 3.7 min on 4 vCPUs (Intel Xeon)"}, {"method": "r²SCAN+D4", "program": "our DFT code", "values": {"formation energy": -0.146}, "magnetic_order": "antiferromagnetic", "vCPU_hours": 1.2, "longest_run": "Our DFT code, r²SCAN+D4 single point (8 atoms, 441 k-points, spin-polarised, light settings): 3.5 min on 4 vCPUs (Intel Xeon)"}, {"method": "r²SCAN+rVV10", "program": "our DFT code", "values": {"formation energy": -0.143, "cohesive energy": 4.88}, "magnetic_order": "antiferromagnetic", "vCPU_hours": 1.5, "longest_run": "Our DFT code, r²SCAN+rVV10 single point (8 atoms, 441 k-points, spin-polarised, light settings): 4.3 min on 4 vCPUs (Intel Xeon)"}, {"method": "SCAN", "program": "VASP 6.6.1", "values": {"formation energy": -0.126}, "magnetic_order": "antiferromagnetic"}], "hybrid functionals": [{"method": "B3LYP", "program": "our DFT code", "values": {"formation energy": 0.074}, "magnetic_order": "antiferromagnetic, undecided", "vCPU_hours": 22, "longest_run": "Our DFT code, B3LYP relaxation (16 atoms, 100 k-points, spin-polarised, 6 steps): 23 min on 16 vCPUs (AMD EPYC)"}, {"method": "HSE06", "program": "our DFT code", "values": {"formation energy": 0.108}, "magnetic_order": "ferrimagnetic, undecided", "vCPU_hours": 17, "longest_run": "Our DFT code, HSE06 relaxation (16 atoms, 100 k-points, spin-polarised, 6 steps): 25 min on 16 vCPUs (AMD EPYC)"}, {"method": "HSE06+D3", "program": "our DFT code", "values": {"formation energy": 0.07}, "magnetic_order": "ferrimagnetic", "vCPU_hours": 16, "longest_run": "Our DFT code, HSE06+D3 relaxation (16 atoms, 100 k-points, spin-polarised, 6 steps): 17 min on 16 vCPUs (AMD EPYC)"}, {"method": "HSEsol", "program": "our DFT code", "values": {"formation energy": 0.049}, "magnetic_order": "ferrimagnetic", "vCPU_hours": 15, "longest_run": "Our DFT code, HSEsol relaxation (16 atoms, 100 k-points, spin-polarised, 5 steps): 28 min on 16 vCPUs (AMD EPYC)"}, {"method": "PBE0", "program": "our DFT code", "values": {"formation energy": 0.119}, "magnetic_order": "ferrimagnetic, undecided", "vCPU_hours": 19, "longest_run": "Our DFT code, PBE0 relaxation (16 atoms, 100 k-points, spin-polarised, 6 steps): 24 min on 16 vCPUs (AMD EPYC)"}, {"method": "r²SCAN0", "program": "our DFT code", "values": {"formation energy": 0.128}, "magnetic_order": "ferromagnetic, undecided", "vCPU_hours": 22, "longest_run": "Our DFT code, r²SCAN0 relaxation (16 atoms, 100 k-points, spin-polarised, 6 steps): 39 min on 16 vCPUs (AMD EPYC)"}, {"method": "r²SCANh", "program": "our DFT code", "values": {"formation energy": 0.005}, "magnetic_order": "ferrimagnetic", "vCPU_hours": 22, "longest_run": "Our DFT code, r²SCANh relaxation (16 atoms, 100 k-points, spin-polarised, 9 steps): 59 min on 16 vCPUs (Intel Xeon)"}]}, "without_a_value": [{"methods": ["AM05 in VASP"], "why": "It ran, and gave no value of this that we count. Its report says: Elemental C couldn't be calculated in AM05, so there is no formation energy."}, {"methods": ["PBE+U in our DFT code"], "why": "Our set-up doesn't run it: PBE+U's Hubbard U and elements' energies were fitted to oxides, and don't hold in an alloy."}]}